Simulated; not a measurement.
{"material": "amorphous As₂₇Se₄₃S₃₀", "nominal_atomic_percent": {"As": 27.0, "S": 30.0, "Se": 43.0}, "how_its_cells_were_made": "A learned potential (a NEP) cooled 6 melts of about 100 atoms (starting temperature 1200 K) at 0.7 K/ps, under 0.3 GPa, and another, PET-MAD, annealed them. VASP, in r²SCAN+rVV10 without spin, then relaxed each glass's atoms and volume at 0 K. The melts were cooled under a load, which was chosen to bring six trial glasses near their measured densities. So fast a quench leaves more disorder than a real glass has, and the composition may really crystallise or unmix.", "cell": "Number 2 of 6. One cell's values scatter about the glass's.", "atoms_in_the_cell": {"As": 28, "S": 31, "Se": 44}, "structure": {"method": "A learned potential's quench, last relaxed in r²SCAN+rVV10 by our DFT code.", "cubic_cell_side_angstrom": 14.305, "positions_angstrom": {"As": [[3.81, 8.77, 12.46], [0.38, 11.88, 3.96], [7.36, 1.05, 9.17], [11.67, 12.32, 14.23], [9.19, 5.36, 2.84], [8.04, 9.54, 8.67], [3.0, 1.93, 0.29], [0.85, 4.44, 0.22], [11.8, 6.51, 13.45], [4.88, 6.95, 1.27], [0.4, 7.94, 13.8], [12.21, 11.83, 6.58], [14.23, 14.06, 9.97], [2.0, 13.32, 12.51], [5.7, 3.27, 7.02], [1.01, 4.82, 9.68], [6.54, 5.79, 4.92], [9.68, 0.52, 1.49], [11.22, 7.56, 3.96], [5.58, 13.9, 13.24], [12.33, 3.84, 11.58], [1.55, 7.33, 6.38], [0.67, 9.88, 8.04], [8.95, 4.28, 10.37], [1.56, 5.04, 3.6], [9.17, 6.3, 7.27], [9.96, 9.11, 0.92], [2.35, 11.51, 1.4]], "S": [[13.31, 0.48, 11.98], [8.3, 4.35, 4.77], [9.54, 10.75, 9.92], [5.58, 14.22, 10.04], [10.46, 2.68, 10.92], [11.85, 4.32, 13.87], [6.43, 8.63, 0.88], [9.48, 12.77, 0.52], [12.22, 2.87, 6.0], [11.43, 13.39, 8.08], [8.96, 7.53, 3.54], [5.65, 9.11, 4.05], [2.51, 8.63, 0.0], [4.59, 1.59, 1.83], [3.12, 4.18, 0.48], [0.93, 9.51, 5.82], [7.32, 12.03, 5.52], [4.79, 4.39, 5.3], [12.62, 12.66, 3.12], [1.94, 13.16, 2.98], [6.27, 5.27, 1.97], [8.56, 3.66, 14.01], [11.42, 5.37, 3.34], [11.87, 8.73, 2.08], [0.45, 5.97, 1.85], [2.98, 12.62, 6.45], [0.86, 5.93, 12.81], [1.08, 12.28, 10.71], [9.55, 4.26, 8.18], [7.07, 2.93, 10.46], [10.12, 0.26, 7.06]], "Se": [[0.18, 9.16, 11.74], [11.76, 13.18, 11.91], [5.43, 0.61, 4.71], [11.77, 6.1, 11.04], [6.34, 9.36, 10.44], [12.97, 0.5, 2.69], [1.02, 13.42, 6.9], [9.44, 7.69, 9.25], [2.29, 4.21, 7.74], [11.9, 1.01, 0.67], [2.15, 8.4, 10.75], [14.29, 6.0, 5.16], [0.38, 2.98, 3.28], [0.85, 9.99, 2.51], [4.45, 1.23, 6.75], [8.51, 1.43, 13.88], [9.06, 14.28, 10.62], [8.98, 11.13, 4.41], [4.59, 6.55, 11.8], [4.01, 7.77, 3.4], [12.69, 10.55, 8.52], [0.1, 7.52, 8.28], [1.04, 1.42, 4.93], [0.69, 12.04, 14.07], [5.82, 10.29, 2.22], [4.5, 1.62, 12.66], [5.89, 12.46, 8.67], [14.13, 2.18, 6.94], [4.1, 12.12, 12.5], [6.79, 6.53, 7.24], [11.23, 1.05, 5.29], [4.33, 3.91, 8.91], [8.33, 12.13, 11.15], [1.62, 2.98, 11.24], [3.79, 11.56, 8.24], [11.09, 10.13, 13.32], [9.52, 7.05, 14.02], [1.96, 1.14, 9.89], [7.58, 14.26, 5.29], [13.26, 4.17, 8.75], [6.8, 7.32, 11.58], [10.34, 10.3, 6.15], [4.81, 13.78, 1.31], [6.51, 4.4, 14.16]]}}, "density": {"method": "The volume that VASP's r²SCAN+rVV10 gave after the learned potential's quench.", "known_error": "It was about 4% under the measured density in 32 chalcogenide glasses and films.", "g_per_cm3": 3.72}, "thermal_conductivity": {"method": "Calculated by the harmonic theory of Allen and Feldman, in r²SCAN+rVV10 without spin, by our plane-wave PAW DFT code. That relaxed the cell's atoms again at its volume, to 0.003 eV/Å, and found its force constants by perturbation theory, at 300 eV and Γ. They were interpolated to 4×4×4 wavevectors. The long-ranged forces of the Born charges are left out in this cell, where the filled and empty levels at that k-point, which may be a defect's, lie within 0.5 eV, and the levels there are smeared by 0.05 eV. A mode's diffusivity sums its couplings to the others by the heat flux, and we gave that sum's delta function a Gaussian's standard deviation of 0.42 meV, which is four spacings of the lower half of the modes. The modes have Bose–Einstein statistics, and the structure is frozen at every temperature. Anharmonicity, the long free paths of sound waves, any electrons' heat and a film's interfaces are left out.", "known_error": "It usually reads low, and it failed its check on changes. For about 35 chalcogenide glasses and films at room temperature, it gave a median of about 0.75 of the measured value, and 0.6 to 1.15 for eight in ten. Most bulk selenides read about 0.7, as did Ge₂Sb₂Te₅, the best-measured film, while one laboratory's films and two Te-rich glasses mostly read high. It followed the changes among bulk Ge–Ga–Se glasses, but among like tellurides it did worse than assuming none. Other temperatures are unchecked, and many such glasses soften or crystallise below 600 K.", "cautions": ["Some of these results are doubtful; see the notes after them."], "at_300_k_w_per_m_k": 0.142, "along_x_y_and_z_at_300_k_w_per_m_k": [0.125, 0.158, 0.143], "by_temperature_w_per_m_k": {"100 K": 0.131, "150 K": 0.137, "200 K": 0.14, "250 K": 0.141, "300 K": 0.142, "400 K": 0.143, "500 K": 0.143, "600 K": 0.144}, "notes_on_the_results": {"cautions": ["In this cell, some interpolated modes away from Γ are imaginary, and are left out."]}}, "run_times": ["r²SCAN+rVV10 relaxation, perturbation theory and Allen–Feldman sums in our DFT code (103 atoms): 953 s on 16 vCPUs (AMD EPYC)."]}